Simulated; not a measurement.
{"formula": "Tm2Fe2Si2C", "space_group": "C2/m", "property": "altermagnetism and spin splitting", "method": {"name": "r²SCAN", "program": "our DFT code", "known_error": "Its classing of a given order agreed with a second analysis for all 137 antiferromagnets in our tests, so it is as sure as the calculated order and structure."}, "notes": ["In the calculated order, spins are opposed in half of the Fe–Fe pairs at 2.88 Å and in all at 3.57 Å. The real crystal's pattern can be another.", "The class leaves out the moments of the 4f electrons that are held in the core, and so holds only while those have no order of their own.", "The remaining notes are on the crystal's structure and ground state.", "Tm is calculated as trivalent, with its 4f electrons held in the core, so their moment and levels are left out. Its PAW file is pslibrary's, regenerated with an added f projector that was set by agreement with VASP.", "r²SCAN can give a metal moments that are too large, or that the real one lacks, and can choose the wrong order."], "caution": "The crystal's structure or ground state is in some doubt; see the notes after the results.", "structure": {"cell": {"a": 10.448, "b": 3.883, "c": 6.676, "beta": 129.17}, "sites": [["Tm", "4i", 0.4416, 0, 0.1745], ["Fe", "4i", 0.2024, 0, 0.3048], ["Si", "4i", 0.1565, 0, 0.6047], ["C", "2a", 0, 0, 0]], "relaxed_in": "r²SCAN", "starting_structure": "a calculated one from the Materials Project"}, "values": {"is_altermagnet_without_4f_moments": false, "largest_spin_moment_within_a_sphere_without_4f_moments_μB": 1.31}, "ground_state": {"method": "r²SCAN", "program": "our DFT code", "energy_above_hull_meV_per_atom": 0, "magnetic_order_without_4f_moments": "antiferromagnetic"}, "notes_on_the_results": {"notes": ["It isn't an altermagnet, since a translation takes one spin's atoms to the other's, which makes the two spins' bands the same at every k-point. None of the orders that were searched is one.", "The remaining notes are on the crystal's structure and ground state.", "In its magnetic order, a distortion shifts atoms by up to 0.01 Å, which is averaged out in the structure that is given."]}}